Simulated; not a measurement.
{"formula": "Ba4IrAu", "space_group": "C2/c", "property": "Mössbauer parameters", "of": {"nucleus": "197Au"}, "method": {"name": "r²SCAN+rVV10", "program": "dft", "known_error": "In our tests on ten salts, and no alloy, its splittings missed the measured ones by 0.4 mm/s on average, and by as much where they were small."}, "notes": ["The parameters are for atoms at rest. They are calculated with harder PAW data than usual. Velocities are for the γ ray of 77.3 keV.", "The hyperfine field rests on the calculated magnetic order, leaves out its orbital and dipolar parts, which can be as large, and isn't given as a value. It has hardly been tested at this nucleus, and may be several times off.", "Spin–orbit coupling is left out, which can move the gradients at and beside Ir and Au. In our tests it moved some heavy elements' by next to nothing, and Bi's in Bi₂Se₃ by over half.", "The line was fitted to shifts from −1.47 to +2.45 mm/s, so one outside that range may be further off.", "The remaining notes are on the crystal's structure and ground state.", "r²SCAN+rVV10 can give a metal moments that are too large, or that the real one lacks, and can choose the wrong order."], "caution": "Some of these results are doubtful; see the notes after them.", "values": {"sites": {"Au": {"isomer_shift_mm_per_s": null, "quadrupole_splitting_mm_per_s": null, "contact_hyperfine_field_T": null}}}, "structure": {"cell": {"a": 9.314, "b": 17.881, "c": 7.809, "beta": 125.83}, "sites": [["Ba", "8f", 0.2308, 0.184, 0.2483], ["Ba", "8f", 0.2302, 0.0521, 0.7295], ["Ir", "4e", 0, 0.0767, 0.25], ["Au", "4e", 0, 0.5714, 0.25]], "relaxed_in": "r²SCAN+rVV10", "starting_structure": "a calculated one from the Alexandria database"}, "ground_state": {"method": "r²SCAN+rVV10", "program": "dft", "energy_above_hull_meV_per_atom": 43, "magnetic_order": "ferromagnetic", "kind_of_order_is_decided_in_this_method": false}, "notes_on_the_results": {"notes": ["At Au the isomer shift comes out as +8.89 mm/s.", "At Au the quadrupole splitting comes out as 0.68 mm/s in size. That isn't given as a value, since a coarser mesh of k-points changes it by 0.18 mm/s.", "At Au the calculation gives a contact hyperfine field of +36.3 T, counted as positive along the crystal's net spin moment.", "The isomer shift is against a source in Pt, from the density at the nucleus by a straight line that is fitted to the measured shifts of 12 sites. It misses those by nearly a fifth of their range, so the shift isn't given as a value."]}, "run_times": {"this_property": ["r²SCAN+rVV10 single point with electric field gradients, 2 runs (12 atoms, spin-polarised, 800 eV cutoff): 5.8 min (189 k-points) and 12 min (384 k-points) on 16 vCPUs (AMD EPYC)."]}}